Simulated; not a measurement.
{"formula": "Ti5AgGa3", "space_group": "P6_3/mcm", "property": "Bader charges", "method": {"name": "r²SCAN, with Bader's analysis of the density", "program": "our DFT code", "known_error": "In our tests on over 100 crystals, our DFT code's and VASP's mean charges of an element differed by 0.01 e in the median, and by about 0.3 e at most, in perchlorates, where our DFT code's match a calculation with all the electrons."}, "notes": ["Sites are numbered by element in the order of the structure's list, and are given only where an element's atoms differ by 0.05 e or more.", "A range is over the atoms of one site, which the magnetic order or its distortion makes unlike.", "A Bader charge is not an oxidation state: in a salt it's usually smaller, and in an alloy it also counts how the atoms share the space.", "Our own script averages the atoms' charges, and gives any maximum of the density on a bond between two like atoms of a non-metal or metalloid to those atoms.", "Electrons between the atoms, as in an electride, count as an atom's unless the density has a maximum there.", "The remaining notes are on the crystal's structure and ground state.", "r²SCAN can give a metal moments that are too large, or that the real one lacks, and can choose the wrong order."], "caution": "The crystal's structure or ground state is in some doubt; see the notes after the results.", "structure": {"cell": {"a": 7.868, "c": 5.419}, "sites": [["Ti", "4d", "1/3", "2/3", 0], ["Ti", "6g", 0.3243, 0, 0.25], ["Ag", "2b", 0, 0, 0], ["Ga", "6g", 0.6526, 0, 0.25]], "relaxed_in": "r²SCAN", "starting_structure": "a calculated one from the Alexandria database"}, "values": {"mean_charges_e": {"Ti": 0.96, "Ag": -0.56, "Ga": -1.41}, "charges_of_unlike_sites_e": {"Ti1": {"from": 0.79, "to": 0.86}, "Ti2": 1.05}, "mean_basin_volumes_Å3": {"Ti": 12.4, "Ag": 18.8, "Ga": 21.4}}, "ground_state": {"method": "r²SCAN", "program": "our DFT code", "energy_above_hull_meV_per_atom": 71, "magnetic_order": "ferromagnetic"}, "notes_on_the_results": {"notes": ["The remaining notes are on the crystal's structure and ground state.", "In its magnetic order, a distortion shifts atoms by up to 0.02 Å, which is averaged out in the structure that is given."]}, "run_times": {"this_property": ["Our DFT code, r²SCAN single point with Bader charges, 2 runs (18 atoms, 432 k-points, spin-polarised): 88 s to 7.1 min each on 16 vCPUs (Intel Xeon)."]}}